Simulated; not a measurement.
{"formula": "TiNiGa", "space_group": "P-62m", "property": "electron–phonon coupling and superconductivity", "method": {"name": "An attempt at harmonic phonons and their coupling to the electrons by linear response in r²SCAN, without spin–orbit coupling", "program": "dft", "known_error": "In our tests, several metals that have been made had an imaginary phonon in PBEsol, and of the 48 that didn't, three had one in r²SCAN."}, "notes": ["The run wasn't on the structure given, but on the one to which it relaxes again in r²SCAN without moments."], "caution": "The crystal's structure or ground state is in some doubt; see the notes after the results.", "values": {"electron_phonon_coupling_lambda": null, "superconducting_temperature_K": null}, "structure": {"cell": {"a": 6.818, "c": 3.04}, "sites": [["Ti", "3f", 0.3897, 0, 0], ["Ni", "1a", 0, 0, 0], ["Ni", "2d", "1/3", "2/3", 0.5], ["Ga", "3g", 0.7242, 0, 0.5]], "relaxed_in": "r²SCAN", "starting_structure": "a measured one from the Crystallography Open Database"}, "ground_state": {"method": "r²SCAN", "program": "dft", "energy_above_hull_meV_per_atom": 0, "magnetic_order": "ferromagnetic", "kind_of_order_is_decided_in_this_method": false}, "notes_on_the_results": {"notes": ["No value is given. The ground state has moments, which a run in PBEsol didn't keep, and this calculation is of the crystal without them.", "In r²SCAN it has an imaginary harmonic phonon, of 13.2i meV at q = (0, 0, 0.5) in the reciprocal axes of the cell that is given. The crystal may distort, or be held by its atoms' own motion, or the functional may be wrong. In that phonon, Ni has 85% of the atoms' mean square displacement and Ti 15%. That displacement is 85% along c and 15% in the plane of a and b. Of the mean square motion between Ni and its nearest neighbours (Ga and Ti), 7% is along the bonds and the rest across them. The run stops at the first phonon past about 2.5i meV, so any that it hadn't reached may be more strongly imaginary.", "The remaining notes are on the crystal's structure and ground state.", "Learned potentials relaxed some other structures of this formula and put them higher, and DFT didn't calculate them, so one may still be lower.", "The magnetic order is undecided, since the lowest states are too close to rank with confidence. DFT often gives a metal weak moments that the real one lacks, so this one's may not be real."]}, "run_times": {"this_property": ["r²SCAN single point, 2 runs (9 atoms): 9 s (128 k-points) and 29 s (1,024 k-points) on 4 vCPUs (AMD EPYC).", "r²SCAN relaxation (9 atoms, 432 k-points, 8 steps): 37 s on 4 vCPUs (AMD EPYC).", "r²SCAN DFPT electron–phonon coupling with its ground state, Boltzmann resistivity and Eliashberg equations, stopped early after an imaginary phonon (9 atoms, 432 k-points, 16-point q-mesh): 55 min on 60 vCPUs (Intel Xeon).", "Together these used 55 vCPU-hours."]}}